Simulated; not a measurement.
{"formula": "Ca2Pd3O8", "space_group": "R-3m", "property": "spin–orbit splittings at the band edges", "method": {"name": "r²SCAN with spin–orbit coupling", "program": "dft", "known_error": "In our tests on 11 semiconductors with no atom heavier than tellurium, r²SCAN's split-off energies were typically 5% under the measured ones (in Carrier and Wei, arXiv:cond-mat/0403409), while its gaps are usually too narrow, and its spin splittings have had only one test against measurement (Sakano et al., arXiv:1205.3005)."}, "notes": ["The bands, and so the gap, were made self-consistent with spin–orbit coupling, with no atom moved.", "The crystal has an inversion, which with time reversal keeps every level twofold, so no band's spins are split.", "Coordinates of k are in the reciprocal axes of the conventional cell.", "The remaining notes are on the crystal's structure and ground state.", "In our tests on compounds of Rh, Ir, Pd, Pt or Au with oxygen or a halogen, the gap in r²SCAN was typically 30 to 50% narrower than HSE06's, which may itself be too wide."], "caution": "The crystal's structure or ground state is in some doubt; see the notes after the results.", "values": {"r²SCAN_gap_without_the_coupling_eV": 1.21, "r²SCAN_gap_with_the_coupling_eV": 1.22, "valence_top_at": "Γ", "conduction_bottom_at": "near k = (0, 0.4, 0.1)", "valence_spin_splitting_meV": 0, "valence_spin_splitting_coefficient_α_eV_Å": 0, "conduction_spin_splitting_meV": 0, "conduction_spin_splitting_coefficient_α_eV_Å": 0}, "structure": {"cell": {"a": 6.118, "c": 15.475}, "sites": [["Ca", "6c", 0, 0, 0.3531], ["Pd", "9d", 0.5, 0, 0.5], ["O", "6c", 0, 0, 0.103], ["O", "18h", 0.1499, 0.8501, 0.2375]], "relaxed_in": "r²SCAN", "starting_structure": "a guess, made by putting other elements into another crystal's structure, and relaxing or resizing it with learned potentials"}, "ground_state": {"method": "r²SCAN", "program": "dft", "energy_above_hull_meV_per_atom": 0, "magnetic_order": "none"}, "notes_on_the_results": {"notes": ["Without the coupling, neither edge is a threefold level that lies clear of the other bands, so no split-off energy is given.", "The remaining notes are on the crystal's structure and ground state.", "Learned potentials relaxed some other structures of this formula and put them higher, and DFT didn't calculate them, so one may still be lower."]}, "run_times": {"this_property": ["r²SCAN+SOC single point with band energies (13 atoms, 4×4×4 k-mesh, with a search for the band edges over many further k-points): 6 s on 16 vCPUs (AMD EPYC)."]}}